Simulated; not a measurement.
{"title": "On bare MnO(100), one Mn atom takes 1 acac", "sort": "removal by an acid", "process": "A model of a step in thermal atomic layer etching. Materials and reagents are varied systematically, so this pair needn't be a known or workable etch.", "surface": "bare MnO(100). The reacting atom is one of the top Mn atoms, chosen for its low coordination. It starts with 5 O as neighbours.", "notation": "Each energy is that of its equation's right side less the left, so it's negative where energy is released. What isn't in square brackets is a gas. acac is acetylacetonate.", "series": [{"series": "On oxides, a metal atom takes 1 acac", "what_changes": "the surface", "here": "bare MnO(100)"}, {"series": "On the (100) face of a rock-salt oxide, a metal atom takes 1 acac", "what_changes": "the compound", "here": "MnO"}, {"series": "On bare MnO(100), one Mn atom takes 1 of an anionic ligand", "what_changes": "the ligand", "here": "acac"}, {"series": "On bare MnO(100), one Mn atom takes one acac after another", "what_changes": "their number", "here": 1}], "method": {"slab": "The slab was cut from the crystal, at r²SCAN+rVV10's lattice, as a stoichiometric and nonpolar one whose ending the learned potential PET-MAD chose. Both its sides were relaxed in r²SCAN+rVV10 before its lowest atoms were held. Its ions start in high spin, in an antiferromagnetic order. The searches for lower electronic states keep that order, and no Hubbard U is used. For this record DFT relaxed all but the 28 held atoms of the slab's 112 (Mn₅₆O₅₆), in a periodic cell of 11.26 by 12.70 Å at 109° (1.35 nm²) that is 27.5 Å high.", "dft": "Plane-wave PAW DFT in our DFT code, with a cutoff of 570 eV (around which the plane waves fade out), a 2×2 mesh of k-points shifted from Γ by 0.5 and 0.5 of a step, Gaussian smearing of 0.02 eV and a dipole correction. Each gas is one molecule in a box, at the same cutoff. Structures were converged on r²SCAN+rVV10's own forces, to 0.03 eV/Å unless a doubt says otherwise, by our optimiser, in which a learned potential only chooses the next point. Each energy is then a single point with a search for lower electronic states, magnetic ones included. The values in HSE06-D3(BJ), rev-vdW-DF2, RPBE and ωB97M-V are such single points on r²SCAN+rVV10's structures, and not those methods' own minima or saddles. RPBE has no dispersion term, so can put a state that dispersion binds, as it does a large adsorbed molecule, far too high. VASP 6.6.1 repeated r²SCAN+rVV10's single points, with its own PAW datasets and a cutoff of 600 eV.", "search": "Each changed surface was searched with the potential PET-MAD-S 1.6, learned from r²SCAN without spin, with D3(BJ) added, in 432 relaxations from random starts, short hot dynamics, ligands placed anew, hops of anions and hops of protons. That potential was shown Mg in place of Mn. The lowest forms were then annealed and ranked again by a second learned potential, for further starts. Only forms in which every ligand is whole and bonded to the reacting atom, and no other metal atom has moved by over 1.6 Å, were counted. Those counts include a deeper search, from new starts and with more moves of anions, for the surface with 1 acac on its Mn atom and 1 H on its O atoms. Molecules' shapes and spins were searched with the learned potential OrbMol-v2. DFT relaxed the lowest one or few of each, and its own lowest is given. A lower form may exist."}, "known_errors": ["This sort missed our check against whether acetylacetone etches oxide powders continuously, a little or not at all, which tests only an order. Over 9 cases, the energy of an atom's whole removal from one flat face in r²SCAN+rVV10 put 7 of 20 like pairs (35%) in the measured order, where the mark was 75% and chance gives 50%. So these energies alone don't tell which oxides an acid etches. No other acid was tested. Split afterwards, 4 of 6 pairs of one valence were right, but only 3 of the other 14. The likely reason is that these energies lack the entropy of the gas that is used up, and so favour a metal that takes more ligands.", "A search with twice the effort and another seed led DFT to a form of one of the changed surfaces over 0.1 eV lower in 11 of 46 repeated cases (by up to 1.33 eV). Those repeats were made without any deeper search. On halides, slabs with 1.5 to 2.1 times the atoms changed 12 cases' energies by 0.076 eV on average (2.1% of their mean size), and by at most 0.22. VASP, on the same structures and where it found the same total moments, changed 26 cases' energies by 0.035 eV on average (1.3% of their mean size), and by at most 0.18. A finer k-mesh changed 24 cases' energies by 0.007 eV on average (0.2% of their mean size), and by at most 0.08.", "With two or more ligands on the atom, one search alone can miss a far lower form. ", "Molecules and crystals passed our check of the changes between like cases, against measured or tabulated enthalpies, which include the vibrations that these energies lack. r²SCAN+rVV10's mean errors, with their shares of the enthalpies' mean size, were 0.17 eV (5%) for 19 sublimations of halides, 0.10 eV (9%) for 13 gaseous dimers and adducts, 0.31 eV (33%) for 9 gas reactions that each exchange two to four F for Cl (half of it from InF₃ alone) and 0.33 eV (35%) for 4 reactions that form gaseous acetylacetonates. In the first two groups its values mostly lie above the enthalpies. On r²SCAN+rVV10's structures the four shares were 4, 8, 50 and 52% in HSE06-D3(BJ); 11, 10, 39 and 46% in rev-vdW-DF2; 43, 42, 41 and 53% in RPBE; 4, 5, 35 and 24% in ωB97M-V.", "Energies are electronic ones, extrapolated to no smearing, with no zero-point, thermal or entropy terms and no spin–orbit coupling. They hold for this slab and coverage, and the slab's size wasn't varied for this case.", "These are differences between minima. No barrier was calculated, nor any decomposition of the ligands, and each gas is the one written molecule, though some would condense or form larger ones."], "values": [{"quantity": "energy to take up the last ligand from its acid", "definition": "[the starting surface] + Hacac → [the surface with 1 acac on its Mn atom and 1 H on its O atoms]", "eV": {"r²SCAN+rVV10": -1.52, "HSE06-D3(BJ)": -1.48, "rev-vdW-DF2": -1.25, "RPBE": -0.14, "ωB97M-V": -1.4, "r²SCAN+rVV10 in VASP": null}, "agreement": "The 4 methods with dispersion agree on the sign, and span 0.27 eV, or 18% of r²SCAN+rVV10's value. RPBE, without dispersion, has the same sign as r²SCAN+rVV10."}], "notes": ["HSE06-D3(BJ)'s values are less sure, since the program warned of the starting surface and the surface with 1 acac on its Mn atom and 1 H on its O atoms (dispersion reference change).", "D3's coefficients for Mn switch near these structures, by a step of about 0.30 eV for each such atom, so HSE06-D3(BJ)'s values, and any that build on them, are less sure.", "VASP gave no energy for the starting surface and the surface with 1 acac on its Mn atom and 1 H on its O atoms. Its self-consistent calculation didn't converge in its time."], "states": {"about": "All of these are r²SCAN+rVV10's, unless a key names another method. An atom's number is its place in the cell, and a bonded neighbour is any atom within about 1.3 times the sum of the covalent radii. Atoms' moments are Hirshfeld's. A slab's gap and edges are those of the whole thin slab at its k-points, surface states and underside included, so they aren't the material's own. Those points omit Γ, so they can overstate even the slab's gap, and serve only to compare states. The dipole is the whole cell's, and is positive where its positive end is on top. Numbers differ from state to state. Positions are those of the reacting atom, its ligands and their bonded neighbours, or of the atoms around a vacancy, with the vacuum along +z.", "each": [{"state": "the starting surface", "formula": "Mn₅₆O₅₆", "bonded_neighbours_Å": {"Mn49": "O70 2.17, O92 2.19, O91 2.19, O96 2.21, O93 2.21"}, "bonds_that_tie_it_to_the_surface_Å": {"Mn49": [2.17, 2.19, 2.19, 2.21, 2.21]}, "bader_charges_e": {"Mn49": 1.43}, "moments_muB": {"cell": 0.0, "Mn49": 4.49, "sizes on the other Mn": "4.37 to 4.49"}, "gap_eV": {"r²SCAN+rVV10": 1.72, "HSE06-D3(BJ)": 2.97}, "band_edges_from_the_vacuum_eV": {"r²SCAN+rVV10": {"highest_filled": -3.93, "lowest_empty": -2.21}, "HSE06-D3(BJ)": {"highest_filled": -4.72, "lowest_empty": -1.75}}, "dipole_e_Å": 0.01, "positions_Å": "Mn49 -0.58 6.64 12.54; O70 -0.63 6.71 10.37; O91 1.57 6.23 12.56; O92 -1.07 4.51 12.56; O93 -2.75 7.09 12.56; O96 -0.12 8.81 12.56"}, {"state": "the surface with 1 acac on its Mn atom and 1 H on its O atoms", "formula": "Mn₅₆C₅H₈O₅₈", "other_starts_relaxed_by_dft_lie_higher_by_eV": [0.0, 0.0, 0.01, 0.01], "bonded_neighbours_Å": {"Mn49": "O119 2.03, O96 2.12, O70 2.19, O91 2.26, O93 2.29", "H127": "O92 0.98"}, "bonds_that_tie_it_to_the_surface_Å": {"Mn49": [2.12, 2.19, 2.26, 2.29]}, "ligands'_bonds_to_metal_atoms_Å": ["acac: O113–Mn50 2.04, O119–Mn49 2.03"], "rise_from_its_starting_place_Å": 0.11, "bader_charges_e": {"Mn49": 1.49, "O113": -1.28, "O119": -1.27, "sum over the ligands": -0.85}, "moments_muB": {"cell": 0.0, "Mn49": 4.42, "sizes on the other Mn": "4.37 to 4.50"}, "gap_eV": {"r²SCAN+rVV10": 1.68, "HSE06-D3(BJ)": 2.91}, "band_edges_from_the_vacuum_eV": {"r²SCAN+rVV10": {"highest_filled": -3.84, "lowest_empty": -2.17}, "HSE06-D3(BJ)": {"highest_filled": -4.67, "lowest_empty": -1.76}}, "dipole_e_Å": 0.0, "positions_Å": "Mn49 -0.55 6.82 12.66; Mn50 1.27 3.99 12.66; O70 -0.64 6.67 10.47; O91 1.64 6.28 12.52; O92 -1.34 4.33 12.85; O93 -2.81 7.15 12.52; O96 -0.09 8.88 12.54; O113 0.84 4.12 14.65; C114 1.51 4.75 15.54; C115 2.72 4.03 16.08; C116 1.20 6.03 16.01; C117 0.14 6.82 15.55; C118 -0.04 8.21 16.10; O119 -0.69 6.46 14.65; H120 2.41 3.07 16.50; H121 3.25 4.60 16.84; H122 3.39 3.81 15.25; H123 1.83 6.44 16.79; H124 0.68 8.46 16.88; H125 -1.05 8.31 16.50; H126 0.05 8.92 15.28; H127 -0.97 4.56 13.73"}, {"state": "Hacac", "formula": "C₅H₈O₂", "bonded_neighbours_Å": {"H1": "O8 1.03"}, "bader_charges_e": {"H1": 0.65, "O8": -1.2}}]}, "run_times": ["r²SCAN+rVV10 relaxation in our DFT code, with the learned potential PET-MAD choosing the steps, 9 runs (112 to 127 atoms): 823 to 3,144 s each on 16 vCPUs (AMD EPYC).", "r²SCAN+rVV10 single point in our DFT code, with a search for lower electronic states, 6 runs (112 to 127 atoms): 532 to 1,113 s each on 16 vCPUs (AMD EPYC, Intel Xeon).", "search for low forms with the learned potential PET-MAD and D3(BJ), 4 runs (113 to 127 atoms): 1,185 to 3,255 s each on 16 vCPUs (AMD EPYC, Intel Xeon).", "search for low forms with the learned potential PET-MAD and D3(BJ) (112 atoms): 2,077 s on 32 vCPUs (AMD EPYC).", "rev-vdW-DF2 single point in our DFT code, with a search for lower electronic states, 2 runs (112 to 127 atoms): 159 to 328 s each on 16 vCPUs (AMD EPYC).", "RPBE single point in our DFT code, with a search for lower electronic states, 2 runs (112 to 127 atoms): 167 to 217 s each on 16 vCPUs (AMD EPYC).", "HSE06-D3(BJ) single point in our DFT code, with a search for lower electronic states, 2 runs (112 to 127 atoms): 60 to 68 s each on one H200.", "ωB97M-V single point in our DFT code, with a search for lower electronic states (112 atoms): 181 s on one H100.", "anneals by molecular dynamics, and relaxations with a learned potential, and not DFT (127 atoms): 127 s on one shared H100.", "ωB97M-V single point in our DFT code, with a search for lower electronic states (127 atoms): 178 s on one H200.", "search for a molecule's low forms with the learned potential OrbMol-v2 (15 atoms): 105 s on 8 vCPUs (AMD EPYC).", "r²SCAN+rVV10 relaxation of a molecule in our DFT code, with the learned potential OrbMol-v2 choosing the steps (15 atoms): 28 s on 16 vCPUs (AMD EPYC).", "r²SCAN+rVV10 single point of a molecule in our DFT code, with a search for lower electronic states (15 atoms): 48 s on 8 vCPUs (AMD EPYC).", "rev-vdW-DF2 single point of a molecule in our DFT code, with a search for lower electronic states (15 atoms): 30 s on 8 vCPUs (AMD EPYC).", "RPBE single point of a molecule in our DFT code, with a search for lower electronic states (15 atoms): 18 s on 8 vCPUs (AMD EPYC).", "HSE06-D3(BJ) single point of a molecule in our DFT code, with a search for lower electronic states (15 atoms): 13 s on one H200.", "ωB97M-V single point of a molecule in our DFT code, with a search for lower electronic states (15 atoms): 21 s on one H200."]}